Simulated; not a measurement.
{"formula": "Zr2FeCo", "space_group": "P4/mmm", "property": "relaxed structure and formation energy", "method": {"name": "r²SCAN", "program": "dft", "known_error": "On magnetic metals in our tests, it missed measured formation enthalpies by 0.08 eV per atom and volumes by 2% on average. Its competing phases and elements may have used any of our builds. Put on one zero, their energies agreed within 0.13 meV per atom in nine of ten, but about one magnetic run in fifty ended in another state."}, "notes": ["A learned potential took the relaxation's first steps, and DFT finished it. No distortion of lower symmetry was looked for, except any that an order of spins or orbitals brings, so the crystal may be unstable against one.", "The hull is built from a list of measured and predicted phases of these elements, in the same method. Most of those were relaxed by a learned potential and then loosely by DFT, which in a few left the potential's cell as it was.", "In our tests the cohesive energies of 22 transition metals missed by 0.4 eV per atom on average, and a compound carries its elements' errors in proportion.", "The states at the Fermi level are averaged over about 0.1 eV.", "The formation energy is relative to ω-Zr (lower in r²SCAN than its usual form), ferromagnetic bcc Fe and ferromagnetic fcc Co (lower in r²SCAN than its usual form).", "r²SCAN puts the magnetic metals Cr, Fe and Co too low in energy beside many of their compounds, so one that has been made can seem unstable, most of all where that element is among its competing phases. In our tests, the formation energies of CoSb, Co₂P, Zr₂Co, HfCo₂, FeGe, FeSi and Cr₃Si lay about 0.1 to 0.2 eV per atom above measured ones, but those of Pt's alloys with Cr or Fe (CrPt₃, FePt, FePt₃ and Fe₃Pt) lay about as far below.", "r²SCAN can give a metal moments that are too large, or that the real one lacks, and can choose the wrong order."], "structure": {"cell": {"a": 3.201, "c": 6.404}, "sites": [["Zr", "2g", 0, 0, 0.2469], ["Fe", "1c", 0.5, 0.5, 0], ["Co", "1d", 0.5, 0.5, 0.5]], "relaxed_in": "r²SCAN", "before_relaxation": {"source": "a guess, made by putting other elements into a known structure and scaling its cell", "space_group": "P4/mmm", "cell": {"a": 3.18, "c": 6.331}, "sites": [["Zr", "2g", 0, 0, 0.2408], ["Fe", "1c", 0.5, 0.5, 0], ["Co", "1d", 0.5, 0.5, 0.5]]}}, "values": {"formation_energy_eV_per_atom": -0.18, "energy_above_hull_meV_per_atom": 53, "cohesive_energy_eV_per_atom": 5.37, "band_gap_eV": 0.0, "states_at_fermi_level_per_eV_per_atom": 0.5, "unenhanced_sommerfeld_coefficient_mJ_per_K2_per_mol_of_atoms": 1.18, "density_g_per_cm3": 7.52, "volume_Å3_per_atom": 16.4, "magnetic_order": "ferromagnetic", "kind_of_order_is_decided_in_this_method": true, "net_moment_μB_per_formula_unit": 1.29, "dimensions_of_bonding": 3, "is_polar": false, "nearest_neighbours_Å": {"Zr–Fe": 2.76, "Zr–Co": 2.78}, "neighbours": {"Zr": "4 Fe at 2.76 Å, 4 Co at 2.78 Å and 6 Zr (1 at 3.16, 4 at 3.20 and 1 at 3.24 Å)", "Fe": "8 Zr at 2.76 Å, 4 Fe at 3.20 Å and 2 Co at 3.20 Å", "Co": "8 Zr at 2.78 Å, 4 Co at 3.20 Å and 2 Fe at 3.20 Å"}, "lowest_mixture_of_other_formulas": [{"formula": "ZrCo", "space_group": "Pm-3m", "share_of_atoms": 0.5, "formation_energy_eV_per_atom": -0.318, "structure_is_from": "the Materials Project"}, {"formula": "ZrFe2", "space_group": "Fd-3m", "share_of_atoms": 0.375, "formation_energy_eV_per_atom": -0.199, "structure_is_from": "the Materials Project"}, {"formula": "Zr", "share_of_atoms": 0.125}], "energy_above_that_mixture_meV_per_atom": 53}, "notes_on_the_results": {"notes": ["Another structure of this formula, one built by analogy with a form of Zr₂CoOs, in space group Fm-3m, lies 5 meV per atom below the crystal, which counts as a tie, and has nearly the same volume."]}, "run_times": {"relaxation_and_ground_state": ["The learned potential PET-OMat, first guess at the structure, which DFT may not use (4 atoms): 7 s on 4 vCPUs (AMD EPYC).", "r²SCAN single point, 4 runs (spin-polarised): from 12 s (4 atoms, 150 k-points) to 2.2 min (8 atoms, 360 k-points, light settings) on 4 vCPUs (Intel Xeon), summing to 3.3 min.", "r²SCAN relaxation, 2 runs (4 atoms, spin-polarised): 17 s (512 k-points, 5 steps) and 23 s (576 k-points, 6 steps) on 4 vCPUs (Intel Xeon).", "r²SCAN relaxation, 5 runs (spin-polarised): from 17 s (4 atoms, 3,456 k-points, 5 steps) to 35 s (16 atoms, 128 k-points, 5 steps) on 16 vCPUs, summing to 1.9 min.", "r²SCAN single point, 17 runs (light settings): from 6 s (4 atoms, 648 k-points) to 48 s (8 atoms, 400 k-points, spin-polarised) on 4 vCPUs (Intel Xeon), summing to 5.8 min.", "r²SCAN single point, 4 runs (16 atoms, spin-polarised): from 8 s (196 k-points, light settings) to 63 s (864 k-points) on 16 vCPUs, summing to 1.7 min.", "r²SCAN single point with band energies (4 atoms, 3,456 k-points, bands at 288 k-points, spin-polarised): 21 s on 16 vCPUs (Intel Xeon).", "Together these used 1.7 vCPU-hours."]}}